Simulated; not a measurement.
{"formula": "TaCo6Ga5", "space_group": "Cmmm", "property": "Bader charges", "method": {"name": "r²SCAN, with Bader's analysis of the density", "program": "our DFT code", "known_error": "In our tests on over 100 crystals, our DFT code's and VASP's mean charges of an element differed by 0.01 e in the median, and by about 0.3 e at most, in perchlorates, where our DFT code's match a calculation with all the electrons."}, "notes": ["Sites are numbered by element in the order of the structure's list, and are given only where an element's atoms differ by 0.05 e or more.", "A Bader charge is not an oxidation state: in a salt it's usually smaller, and in an alloy it also counts how the atoms share the space.", "Our own script averages the atoms' charges, and gives any maximum of the density on a bond between two like atoms of a non-metal or metalloid to those atoms.", "Electrons between the atoms, as in an electride, count as an atom's unless the density has a maximum there.", "The values leave out spin–orbit coupling.", "The remaining notes are on the crystal's structure and ground state.", "r²SCAN puts the magnetic metals Cr, Fe and Co too low in energy beside many of their compounds, so one that has been made can seem unstable, most of all where that element is among its competing phases.", "r²SCAN can give a metal moments that are too large, or that the real one lacks, and can choose the wrong order."], "structure": {"cell": {"a": 4.142, "b": 12.447, "c": 5.666}, "sites": [["Ta", "2a", 0, 0, 0], ["Co", "4l", 0, 0.5, 0.2568], ["Co", "8n", 0, 0.1681, 0.252], ["Ga", "2d", 0, 0, 0.5], ["Ga", "4i", 0, 0.3344, 0], ["Ga", "4j", 0, 0.3334, 0.5]], "relaxed_in": "r²SCAN", "starting_structure": "a calculated one from the Alexandria database"}, "values": {"mean_charges_e": {"Ta": 1.15, "Co": -0.4, "Ga": 0.25}, "charges_of_unlike_sites_e": {"Co1": -0.45, "Co2": -0.37, "Ga1": 0.17, "Ga2": 0.25, "Ga3": 0.29}, "mean_basin_volumes_Å3": {"Ta": 12.9, "Co": 12.3, "Ga": 11.9}}, "ground_state": {"method": "r²SCAN", "program": "our DFT code", "energy_above_hull_meV_per_atom": 22, "magnetic_order": "antiferromagnetic"}, "run_times": {"this_property": ["Our DFT code, r²SCAN single point with Bader charges (12 atoms, 576 k-points, spin-polarised): 98 s on 16 vCPUs (AMD EPYC)."]}}